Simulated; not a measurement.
{"formula": "Ta3Nb4Co6", "space_group": "R-3m", "property": "altermagnetism and spin splitting", "method": {"name": "r²SCAN", "program": "dft", "known_error": "Its classing of a given order agreed with a second analysis for all 137 antiferromagnets in our tests, so it is as sure as the calculated order and structure."}, "notes": ["The values leave out spin–orbit coupling.", "The remaining notes are on the crystal's structure and ground state.", "r²SCAN puts the magnetic metals Cr, Fe and Co too low in energy beside many of their compounds, so one that has been made can seem unstable, most of all where that element is among its competing phases.", "r²SCAN can give a metal moments that are too large, or that the real one lacks, and can choose the wrong order."], "caution": "Some of these results are doubtful; see the notes after them.", "values": {"is_altermagnet": false, "largest_spin_moment_within_a_sphere_μB": 1.0, "best_other_order_less_best_altermagnet_meV_per_magnetic_atom": -2.5}, "structure": {"cell": {"a": 4.968, "c": 26.012}, "sites": [["Ta", "3a", 0, 0, 0], ["Ta", "6c", 0, 0, 0.3463], ["Nb", "6c", 0, 0, 0.1654], ["Nb", "6c", 0, 0, 0.4507], ["Co", "18h", 0.1615, 0.8385, 0.7441]], "relaxed_in": "r²SCAN", "starting_structure": "a calculated one from the Open Quantum Materials Database"}, "ground_state": {"method": "r²SCAN", "program": "dft", "energy_above_hull_meV_per_atom": 49, "magnetic_order": "antiferromagnetic", "kind_of_order_is_decided_in_this_method": false}, "notes_on_the_results": {"notes": ["In the calculated order, spins are opposed in 2/3 of the Co–Co pairs at 2.41 Å and in none at 2.56 Å. The real crystal's pattern can be another.", "It isn't an altermagnet, since a translation takes one spin's atoms to the other's, which makes the two spins' bands the same at every k-point. Of the orders that were searched, the best altermagnet lies within 4 meV per Co of it, which is too close to rank. That compares the best order of each sort on the structure and k-points of the search's rougher runs, and so leaves out what each gains by relaxing.", "The remaining notes are on the crystal's structure and ground state.", "Another structure of this formula, one from OQMD in space group R-3m too but with its atoms arranged differently, lies 15 meV per atom below the crystal.", "The magnetic order is undecided, since the lowest states are too close to rank with confidence.", "In its magnetic order, a distortion strains the crystal by up to 0.5% and shifts atoms by up to 0.01 Å, which is averaged out in the structure that is given."]}}